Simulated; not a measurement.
{"film": "amorphous InGaZnO₄", "defect": "a proton", "series": "Protons in whole cells of amorphous In–Ga–Zn oxides, from film to film", "method": "Plane-wave PAW DFT in our DFT code, at the one k-point (¼, ¼, ¼) and at the film's own fixed lattice. r²SCAN found the structures, with the middle of a smooth cutoff at 330 eV in the searches and then at 540 eV. HSE06, DD-PBE0 and HISS are single points at those structures, at 510 eV. DD-PBE0 has 1/ε∞ = 0.276 of exact exchange, by the film's calculated ε∞, and HISS is a double range-separated hybrid. An even number of electrons was relaxed without spin, and then tested for a lower magnetic state in r²SCAN, but not in the hybrids. \"HSE06, relaxed\" has each structure converged again in HSE06. The search alone was at the k-point (½, ½, ½). A site is named by the metals about its O in the perfect film. The proton was relaxed from three starts on every O, and from more on the lower ones, with no anneal of the film. The hydride was relaxed in holes throughout the cell, and again about the lowest. A minimum or a hop wasn't kept if its atoms that move over 0.5 Å are 20 or more, and form a chain across the cell, and so join their own images. A glass can relax for good when it's disturbed. So at low or limiting minima the defect was undone and the film relaxed, and any gain of over 0.05 eV was added back there, and at each minimum that is nearer to that film than to the first. That test can miss a gain, so a low site may still owe some of its depth to one. It can also find a gain that a form hadn't taken, which puts that form too high. At −1, H was also searched throughout the cell as a hydroxyl beside two electrons that metals trap, mostly by drawing two metals together as the O between them made way. That search was at (¼, ¼, ¼), and passed over any form whose undoing left the glass itself lower. Each such form has its own correction for images. It had no hops, so how fast it arises is unknown. Hops between those minima were then tried in rounds, the likeliest to carry the flow first, by nudged elastic bands or from guessed saddles, and each saddle was converged and relaxed down both sides. It gets the lesser of their gains, and lies no lower than either. A converged elastic band also joins its own ends, at its top, and a low one that failed to was run longer, with twice the images. A band can step over a narrow saddle or a gain, or pass through a minimum or a hop that spans the cell, and so may join its ends too low. The search paired only minima whose O lie within 3.5 Å in the perfect film, and tried at most two hops between two O. But the film can shift two O together, so a last stage also allowed pairs whose O lie further apart, and any hop that was guessed to be low. It tried those that were likely to lower the way across, in up to six rounds. The long-range barrier is the top of the lowest way that was found from a site to its own periodic image, over the cell's lowest site, without the zero-point energy. The diffusivity D is that of one defect in equilibrium on the whole periodic network, as the mean of three axes. The search aims at the lowest way in any direction, so D is often that of one channel, which repeats from cell to cell. Rates are from harmonic transition-state theory with quantum modes and no thermal expansion, times Skodje and Truhlar's tunnelling factor for a parabolic barrier. A prefactor is one saddle's rate divided by exp(−barrier/kT), so it includes the zero-point energy, which the barrier leaves out. Every method's rate has r²SCAN's prefactor, in which any other mode within 15 cm⁻¹ of zero counts as 15. The modes are the whole cell's, at the search's settings. A site's share of the time includes its vibrations' free energy, and a rate from the lowest site counts only for that site's share. Only the sites and saddles that matter most were converged at 540 eV, and have their own hybrids and modes. The rest keep the search's energies, moved as those moved on average, though a hybrid can reorder them by a few tenths of an eV. A linear fit of ours, of the hybrids' energies to interatomic distances, then picked any further minima of charge +1 that a hybrid might put under the lowest, and up to three of those were converged too. One was passed over if it lay in another relaxed film, or if its own or a neighbour's undoing showed a gain in r²SCAN, or by that fit one of over half its depth in a hybrid. No value is the fit's. It also picked saddles to converge, where their assumed heights made a hybrid's way across seem too low or too high. A step's free energy is never taken as lower than that of either end. Where unconverged minima more than halved D in that way, the weightiest were converged too. A missed hop would make D too low, and a missed deeper site too high. A real film also has rarer and deeper sites than one cell, and other defects that trap, so fewer defects should move more slowly there. A formation energy has the Fermi level at the same method's conduction edge, with the atoms at rest, counts O from ½O₂ and H from ½H₂, and has Kumagai and Oba's correction for a charge's images, as the mean over the cell's converged structures at that charge. The level is the Fermi level at which the lowest forms that were found at the two charges tie, wherever they lie in the cell. It's counted from that edge, so one in the gap is negative. D at the edge is for the Fermi level at the conduction edge, if the proton freely becomes the cell's lowest hydride or, where that was searched, its lowest hydroxyl beside two trapped electrons, which are assumed not to move. It counts H's own three modes in each. A hydride can in fact hop, which may raise it by several decades where the (+1/−1) level is in the gap, while a lower form at −1 would lower it. In, Ga and Zn count as bonded to O within 2.65, 2.35 and 2.5 Å, and to H within 2.45, 2.2 and 2.25. A bond to O is broken or made if it passes that by 0.15 Å on both sides.", "film's_making": "The film is modelled by 8 cubic, periodic and stoichiometric cells of 168 atoms, with no surface and no hydrogen of their own. A learned potential cooled each from a melt, at 10 K/ps from 1,900 to 700 K, at no pressure. r²SCAN relaxed the cells to zero pressure, though a cube keeps a shear stress of about 1 GPa, and aged them: it put a vacancy (neutral, and +2) or a proton at each O, or a hydride beside each metal atom, relaxed, undid that and relaxed again, and kept any form that was over 0.04 eV lower with no O–O or metal–metal bond. A wider search can still find lower ones. A sputtered or ALD film isn't made so, and its structure may differ.", "known_errors": "In six cells of different compositions, r²SCAN's search went on with more starts at every O and about 70% more hops, but within its limits on which minima it pairs. That moved the barrier by at most 0.04 eV (3%), and D at 300 °C by at most 0.4 of a decade. An anneal by a learned potential, of 32 ps at up to 900 K, then led to a deeper site in two, by 0.12 and 0.18 eV (9 and 15% of the barrier, and about a decade in D), or in all six, by up to 0.5, if changes that span the cell count. In 14 cells the lowest site and the two weightiest saddles were converged again in a cell eight times as large, in r²SCAN at the lower cutoff and with no new search. The heights of 27 saddles moved by 0.12 eV (root mean square; 9% of the mean barrier), and by up to 0.3, while 1 didn't converge. None of those cells was of lowered density. Some of a site's depth in a hybrid may be a gain of the film's that r²SCAN lacks. The remaining tests were of single hops in such films. At the full cutoff and with opposite finite differences, 12 hops' r²SCAN prefactors moved by 0.08 of a decade (root mean square; 20%), but the harmonic approximation itself wasn't tested. At the same structures, 31 r²SCAN barriers differed in VASP by 0.05 eV (root mean square; 6%). Against the RPA at the same structures, 36 barriers of defects with H were on average 12% lower in r²SCAN, and 7 to 8% in HSE06 and DD-PBE0, while HISS's scattered by 12%. For 24 of bare vacancies, the root mean square difference was 5% in HSE06 and DD-PBE0, 10% in r²SCAN and 14% in HISS.", "lab_check": "For H⁺ in crystalline In₂O₃, HSE06's diffusivity at 450 °C was 6 times the measured one, within our bar of 30 times, but its activation energy was 44% (0.21 eV) too high, which misses our bar of 25%. In amorphous InGaZnO₄, HSE06's diffusivity (a geometric mean of eight cells) was off from four measured ones by a factor of 12 (from the logarithms' root mean square), within the bar of 30, being about 12 times too low at 100 °C and 19 times too high at 400. Its activation energy was 54% (0.44 eV) over the slope through those four, which misses the bar of 25%, and the other methods' were 46 to 68% over. The search was widened after the first comparison, in which HSE06 had a factor of 14 and 61%. The four are from one study, by way of a later paper's figure, of films rich in H whose ratio we took to be 1:1:1, and don't lie on one line: deuterium's slope up to 200 °C is 0.89 eV, and H's from 300 °C is 1.29. In crystalline ZnO, where we set no bar as measured slopes disagree, HSE06's diffusivity at 300 °C was about 85 times two measured ones, which traps may lower. Models of films' anneals and transistors' drift that were built on like calculations have missed their tests against measurements.", "cell": {"name": "cell 6", "atoms": "In24 Ga24 Zn24 O96", "side_Å": 12.75, "film's_density_g/cm³": 5.84, "defects_per_cm³": "5e+20"}, "search": "432 relaxations and 375 tried hops (15 of them in the last stage) gave 281 minima and 316 saddles that were kept. Of those, 4 sites and 15 tops were converged at 540 eV and kept, which in r²SCAN at 300 °C have 98% of the defect's time and 91% of the resistance. The main ones are given.", "lowest_sites": [{"site": "O 123 (In2Zn)", "hydrogen": [{"nearest_O_Å": 0.974, "next_O_Å": 2.0, "between_those_O_Å": 2.6, "nearest_O's_metals": "Zn at 2.06 Å (5 O), In at 2.16 Å (5 O), In at 2.29 Å (6 O)", "Bader_charge_e": 0.59}], "film's_change": {"furthest_move": "O by 0.23 Å"}, "over_the_lowest_eV": {"r²SCAN": 0.0, "HSE06": 0.0, "DD-PBE0": 0.0, "HISS": 0.0, "HSE06, relaxed": 0.0}, "share_of_the_defect's_time_in_r²SCAN": {"100 °C": "54%", "400 °C": "44%"}}, {"site": "O 107 (InGaZn)", "hydrogen": [{"nearest_O_Å": 0.996, "next_O_Å": 1.8, "between_those_O_Å": 2.77, "nearest_O's_metals": "Ga at 1.96 Å (5 O), Zn at 2.12 Å (4 O), In at 2.40 Å (5 O)", "Bader_charge_e": 0.62}], "film's_change": {"furthest_move": "In by 0.34 Å", "bonds_made": "1 In–O"}, "over_the_lowest_eV": {"r²SCAN": 0.02, "HSE06": 0.04, "DD-PBE0": 0.04, "HISS": 0.06, "HSE06, relaxed": 0.03}, "share_of_the_defect's_time_in_r²SCAN": {"100 °C": "36%", "400 °C": "32%"}}], "lowest_way_across_in_r²SCAN": {"steps": 16, "sites": "O 112 (InGa2), O 86 (Ga2Zn2), O 151 (In2Ga2), O 118 (In2Ga), O 85 (InGaZn), O 107 (InGaZn), O 126 (InGaZn), O 162 (InGaZn), O 159 (GaZn2), O 112 (InGa2)"}, "limiting_steps": [{"step": "the proton moves to another O", "top": "a saddle", "sites": ["GaZn2", "InGa2"], "H_moves_Å": 2.7, "film's_change": {"furthest_move": "Ga by 1.00 Å", "move_over_0.5_Å": "1 Ga, 1 Zn and 1 O", "bonds_broken": "1 Ga–O and 2 Zn–O", "bonds_made": "1 Ga–O and 1 Zn–O"}, "hydrogen": [{"nearest_O_Å": 1.203, "next_O_Å": 1.27, "between_those_O_Å": 2.47, "nearest_O's_metals": "Ga at 1.95 Å (5 O), Ga at 1.99 Å (5 O), In at 2.22 Å (5 O)", "Bader_charge_e": 0.6}], "atoms_within_3.5_Å_of_the_moving_H_xyz": "H 0.00 0.00 0.00; O -0.80 0.22 -0.87; O 0.71 -0.25 1.03; Ga -1.73 1.05 0.64; Zn 1.94 -0.98 -0.25; O 1.60 0.83 -1.67; In -1.43 -1.91 -0.74; O -0.41 2.39 0.67; O 0.70 -2.21 -1.19; Zn 1.29 2.26 -0.35; Ga -0.25 0.98 -2.62; O -2.62 -0.87 0.67; Ga 0.71 -0.86 2.82; Zn 0.67 2.02 2.22; O -2.01 0.97 2.54", "imaginary_wavenumber_cm⁻¹": 1064, "over_the_lowest_site_eV": {"r²SCAN": 1.39, "HSE06": 1.45, "DD-PBE0": 1.47, "HISS": 1.57, "HSE06, relaxed": 1.44}, "prefactor_from_r²SCAN's_lowest_site_THz": {"100 °C": 1200.0, "200 °C": 390.0, "300 °C": 210.0, "400 °C": 140.0}, "share_of_the_network's_resistance_in_r²SCAN": {"100 °C": "60%", "400 °C": "37%"}, "sets_the_barrier_in": ["r²SCAN"]}, {"step": "the proton moves to another O, with its O–H bond whole at the top", "top": "a saddle", "sites": ["GaZn2", "InGaZn"], "H_moves_Å": 0.88, "film's_change": {"furthest_move": "O by 0.82 Å", "move_over_0.5_Å": "1 O", "bonds_broken": "1 Zn–O", "bonds_made": "1 Zn–O"}, "hydrogen": [{"nearest_O_Å": 1.001, "next_O_Å": 1.92, "between_those_O_Å": 2.89, "nearest_O's_metals": "Ga at 1.91 Å (4 O), In at 2.15 Å (5 O)", "Bader_charge_e": 0.62}], "atoms_within_3.5_Å_of_the_moving_H_xyz": "H 0.00 0.00 0.00; O 0.25 -0.96 0.10; O -0.58 1.80 0.29; Zn -0.05 1.93 -1.49; Ga 1.41 -1.70 -1.23; In 0.86 -1.04 2.16; Ga -1.05 1.56 2.01; O -1.16 0.52 -2.44; Zn -1.35 -1.37 -2.01; O 1.98 1.75 -1.26; O 0.41 0.90 2.98; O -2.56 0.54 1.89; O 3.00 -0.87 -0.91; Zn 3.15 0.83 0.17; O -3.01 -0.93 -0.89; O 2.74 -0.10 1.87; Ga -3.06 -0.95 0.92; O 1.08 -1.16 -2.94", "imaginary_wavenumber_cm⁻¹": 144, "over_the_lowest_site_eV": {"r²SCAN": 1.22, "HSE06": 1.26, "DD-PBE0": 1.26, "HISS": 1.27, "HSE06, relaxed": 1.26}, "prefactor_from_r²SCAN's_lowest_site_THz": {"100 °C": 9.0, "200 °C": 8.3, "300 °C": 7.7, "400 °C": 7.4}, "share_of_the_network's_resistance_in_r²SCAN": {"100 °C": "29%", "400 °C": "22%"}}, {"step": "the proton moves to another O", "top": "a saddle", "sites": ["GaZn2", "In2GaZn"], "H_moves_Å": 1.78, "film's_change": {"furthest_move": "O by 0.56 Å", "move_over_0.5_Å": "1 O"}, "hydrogen": [{"nearest_O_Å": 1.189, "next_O_Å": 1.38, "between_those_O_Å": 2.55, "nearest_O's_metals": "Ga at 1.95 Å (5 O), Zn at 2.07 Å (5 O), Zn at 2.09 Å (4 O)", "Bader_charge_e": 0.61}], "atoms_within_3.5_Å_of_the_moving_H_xyz": "H 0.00 0.00 0.00; O 0.32 -0.47 -1.04; O -0.25 0.30 1.32; Zn 1.74 -1.29 0.22; O -1.35 -2.01 0.43; O 0.94 2.35 0.05; Ga 1.07 1.57 1.70; Ga -0.97 -1.89 -1.44; O 2.50 0.23 1.47; In -0.81 -1.52 2.46; Zn 2.00 -0.43 -2.28; O -2.98 1.06 0.01; O 1.13 -2.23 1.96; In -2.37 1.21 -2.00; In -3.20 -0.94 0.38; O -2.66 -1.08 -1.84; In -2.29 1.74 1.89", "imaginary_wavenumber_cm⁻¹": 1121, "over_the_lowest_site_eV": {"r²SCAN": 1.56, "HSE06": 1.58, "DD-PBE0": 1.59, "HISS": 1.65, "HSE06, relaxed": 1.57}, "prefactor_from_r²SCAN's_lowest_site_THz": {"100 °C": 1400.0, "200 °C": 490.0, "300 °C": 260.0, "400 °C": 170.0}, "share_of_the_network's_resistance_in_r²SCAN": {"100 °C": "1%", "400 °C": "7%"}}, {"step": "the proton moves to another O", "top": "a saddle", "sites": ["InGa2", "In3Zn"], "H_moves_Å": 1.38, "film's_change": {"furthest_move": "O by 0.69 Å", "move_over_0.5_Å": "1 O and 1 In", "bonds_broken": "1 In–O", "bonds_made": "2 In–O"}, "hydrogen": [{"nearest_O_Å": 1.197, "next_O_Å": 1.25, "between_those_O_Å": 2.41, "nearest_O's_metals": "Zn at 1.95 Å (4 O), In at 2.10 Å (5 O), In at 2.22 Å (6 O)", "Bader_charge_e": 0.59}], "atoms_within_3.5_Å_of_the_moving_H_xyz": "H 0.00 0.00 0.00; O -0.82 0.87 0.03; O 0.55 -1.09 -0.28; In -1.55 -0.90 -1.10; In 0.16 1.75 1.66; Zn -0.36 1.84 -1.60; O -0.25 0.07 -2.58; O 0.17 -0.12 2.60; Ga 1.24 -1.14 -2.08; O 2.14 1.24 1.06; Ga 0.16 -2.68 0.96; Zn 1.97 -0.56 1.98; O -1.72 -2.35 0.39; Zn 2.67 1.44 -0.80; O 1.32 2.83 -1.47", "imaginary_wavenumber_cm⁻¹": 846, "over_the_lowest_site_eV": {"r²SCAN": 1.43, "HSE06": 1.39, "DD-PBE0": 1.39, "HISS": 1.38, "HSE06, relaxed": 1.39}, "prefactor_from_r²SCAN's_lowest_site_THz": {"100 °C": 110.0, "200 °C": 57.0, "300 °C": 38.0, "400 °C": 28.0}, "share_of_the_network's_resistance_in_r²SCAN": {"100 °C": "1%", "400 °C": "3%"}, "sets_the_barrier_in": ["HSE06", "DD-PBE0", "HISS", "HSE06, relaxed"]}], "long-range_barrier_eV": {"r²SCAN": 1.39, "HSE06": 1.39, "DD-PBE0": 1.39, "HISS": 1.38, "HSE06, relaxed": 1.39}, "its_range_across_methods": {"eV": 0.01, "percent_of_their_mean": 1}, "that_barrier_plus_the_lowest_site's_formation_energy_eV": {"r²SCAN": 0.2, "HSE06": 0.36, "DD-PBE0": 0.75, "HISS": 0.68, "HSE06, relaxed": 0.38}, "level_(+1/−1)_between_the_lowest_forms,_with_H⁻_alone_at_−1,_from_the_conduction_edge_eV": {"r²SCAN": 1.1, "HSE06": 0.95, "DD-PBE0": 0.55, "HISS": 0.61, "HSE06, relaxed": 0.92}, "that_level_with_the_lower_of_H⁻_and_a_hydroxyl_beside_two_trapped_electrons_eV": {"r²SCAN": 1.01, "HSE06": 0.8, "DD-PBE0": 0.39, "HISS": 0.43, "HSE06, relaxed": 0.77}, "methods_agree_on_that_one's_sign": true, "diffusivity": {"100 °C": {"log10_of_D_in_cm²/s": {"r²SCAN": -18.4, "HSE06": -19.0, "DD-PBE0": -19.2, "HISS": -19.6, "HSE06, relaxed": -19.0}, "range_in_decades": 1.2, "log10_of_D_at_the_edge": "the same", "proton's_over_deuteron's_in_r²SCAN": 3.8}, "200 °C": {"log10_of_D_in_cm²/s": {"r²SCAN": -14.9, "HSE06": -15.3, "DD-PBE0": -15.5, "HISS": -15.7, "HSE06, relaxed": -15.3}, "range_in_decades": 0.8, "log10_of_D_at_the_edge": "the same", "proton's_over_deuteron's_in_r²SCAN": 2.6}, "300 °C": {"log10_of_D_in_cm²/s": {"r²SCAN": -12.6, "HSE06": -12.9, "DD-PBE0": -13.0, "HISS": -13.2, "HSE06, relaxed": -12.9}, "range_in_decades": 0.6, "log10_of_D_at_the_edge": "the same", "proton's_over_deuteron's_in_r²SCAN": 2.0}, "400 °C": {"log10_of_D_in_cm²/s": {"r²SCAN": -11.0, "HSE06": -11.2, "DD-PBE0": -11.3, "HISS": -11.4, "HSE06, relaxed": -11.2}, "range_in_decades": 0.4, "log10_of_D_at_the_edge": "the same", "proton's_over_deuteron's_in_r²SCAN": 1.8}}, "Arrhenius_fit_of_D": {"activation_energy_eV": {"r²SCAN": 1.22, "HSE06": 1.29, "DD-PBE0": 1.31, "HISS": 1.35, "HSE06, relaxed": 1.29}, "log10_of_D0_in_cm²/s": {"r²SCAN": -1.9, "HSE06": -1.6, "DD-PBE0": -1.5, "HISS": -1.3, "HSE06, relaxed": -1.6}}, "notes": ["The defect was undone at 37 minima of charge +1, and the film gained under 0.05 eV at each."], "run_times": ["rough r²SCAN relaxations of a search, in our DFT code, 9 runs (168 atoms): 35 to 119 s each on 4 vCPUs (AMD EPYC).", "rough r²SCAN searches for saddles, from guesses or nudged elastic bands, with their descents, in our DFT code, 29 runs (169 atoms): 626 to 2,375 s each on 4 vCPUs (AMD EPYC, Intel Xeon).", "rough r²SCAN searches for saddles, from guesses or nudged elastic bands, with their descents, in our DFT code, 28 runs (169 atoms): 36 to 113 s each on one H100.", "rough r²SCAN searches for saddles, from guesses or nudged elastic bands, with their descents, in our DFT code, 63 runs (169 atoms): 35 to 119 s each on one H200.", "rough r²SCAN relaxations of a search, in our DFT code, 6 runs (168 atoms): 10 to 11 s each on one H100.", "rough r²SCAN relaxations of a search, in our DFT code, 18 runs (168 atoms): 7 to 14 s each on one H200.", "rough r²SCAN searches for saddles, from guesses or nudged elastic bands, with their descents, in our DFT code, 15 runs (169 atoms): 103 to 503 s each on 8 vCPUs (AMD EPYC, Intel Xeon).", "rough r²SCAN relaxations of a search, in our DFT code, 10 runs (168 atoms): 22 to 111 s each on 8 vCPUs (AMD EPYC, Intel Xeon).", "r²SCAN relaxation and single point, in our DFT code, 3 runs (169 atoms): 13 to 18 s each on one H200.", "single points in HSE06, DD-PBE0, HISS, with the search for lower states, in our DFT code, 10 runs (169 atoms): 39 to 63 s each on one H100.", "HSE06 relaxation and single point, in our DFT code, 3 runs (169 atoms): 25 to 32 s each on one H200.", "the whole cell's rough r²SCAN force constants, by finite differences, in our DFT code, 8 runs (169 atoms): 126 to 179 s each on one H200.", "single points in HSE06, DD-PBE0, HISS, with the search for lower states, in our DFT code, 9 runs (169 atoms): 39 to 55 s each on one H200.", "r²SCAN relaxation and single point, in our DFT code (169 atoms): 19 s on one H100.", "HSE06 relaxation and single point, in our DFT code, 2 runs (169 atoms): 26 to 27 s each on one H100.", "r²SCAN saddle search and single point, in our DFT code, 6 runs (169 atoms): 13 to 18 s each on one H200.", "HSE06 saddle search and single point, in our DFT code, 10 runs (169 atoms): 28 to 44 s each on one H100.", "the whole cell's rough r²SCAN force constants, by finite differences, in our DFT code, 10 runs (169 atoms): 134 to 173 s each on one H100.", "HSE06 saddle search and single point, in our DFT code, 4 runs (169 atoms): 29 to 31 s each on one H200.", "r²SCAN saddle search and single point, in our DFT code (169 atoms): 19 s on one H100.", "the molecule H₂ in each method, in our DFT code (2 atoms): 114 s on 8 vCPUs (AMD EPYC).", "r²SCAN saddle search and single point, in our DFT code, 7 runs (169 atoms): 196 to 335 s each on 8 vCPUs (AMD EPYC, Intel Xeon).", "r²SCAN relaxation and single point, in our DFT code (169 atoms): 278 s on 8 vCPUs (Intel Xeon)."]}